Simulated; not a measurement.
{"material": "amorphous Er₀.₆Al₀.₄O₁.₀₉N₀.₂₇ on GaN", "family": "amorphous insulators on GaN and silicon carbide", "design": {"channel": "GaN", "host": "Er", "guest": "Al", "share": 0.4, "nitrogen": 0.2}, "what": "one periodic stack of amorphous Er₀.₆Al₀.₄O₁.₀₉N₀.₂₇ and GaN(0001), with two interfaces", "formula": "Al20Er30Ga120H18N136O60", "method": "Quenched from the melt with the learned potential PET-MAD, and partly relaxed in r²SCAN (our DFT code) with the channel's inner planes held. The barriers use this stack's line-up, HSE06 edges for the channel, and dielectric-dependent PBE0 edges for the vibrating glass. The channel is two mirrored halves, whose backs are capped with hydrogen and face each other across a gap.", "check_against_measurements": {"summary": "Barriers for holes were compared with 18 photoemission values from three groups, mostly of simple oxides on GaN. A change of insulator within one group's values was 0.63 eV off, against 1.03 eV for predicting no change, but among the metal oxides alone it was hardly better than predicting no change. Barriers for electrons failed the same check (1.6 eV off, no better than no change), and oxynitrides, the interface's own dipole and the other properties are unchecked.", "properties": {"barrier for holes": {"bar": "missed, with an error in a change of 0.63 eV, where 0.5 was allowed and predicting no change gives 1.03", "least_change_taken_as_resolved": "0.65 eV"}}, "failed": {"barrier for electrons": "an error in a change of 1.63 eV, against a bar of 0.50 and 1.60 for predicting no change"}}, "known_limit": "Against 12 measured cases on GaN and SiC, ten of this method's conduction edges were within about 0.8 eV, as often high as low. MgO's was about 3 eV too low, and that of an oxide of Al and Ti 1.5 eV too high. So a change in the barrier for electrons between insulators was no better than predicting none. Where our DFT code holds a lanthanide's 4f shell in the core, it uses pslibrary's PAW files with an added f projector. That projector was set by agreement with VASP, so a repeat in VASP isn't wholly independent.", "caveats": ["The learned potential treated Er as Y. DFT has Er with its 4f shell in the core, so the edges leave out any 4f levels.", "By our own rule, a cell is partly crystallised if its cations' strongest Bragg peak is over half a perfect crystal's. Glassy ones have 0.15 to 0.4 of it, and some lie between.", "The hybrid's gaps of these glasses can miss those of real films by about 2 eV either way. Silica's is 9.9 eV against a measured 8.9 (Afanas'ev and Stesmans, 2000), and MgO's barriers on GaN are 2.3 eV for holes and 0.1 for electrons, against a measured 1.2 and 2.8 (Supardan and colleagues, 2019)."], "quench_ps": 13.8, "partly_crystallised": false, "strongest_bragg_peak_of_the_cations": 0.202, "barriers_ev": {"electrons": 0.862, "holes": 0.594}, "r2scan_gap_at_one_k_point_ev": 2.126, "largest_force_left_ev_angstrom": 0.066, "structure_from_learned_potential": {"lattice_angstrom": [[9.567, 5.524, 0.0], [-9.567, 5.524, 0.0], [0.0, 0.0, 47.613]], "sites_fractional": [["Ga", 0.004, 0.4969, 0.5875], ["Ga", 0.1658, 0.8369, 0.589], ["Ga", 0.9997, 0.0028, 0.5879], ["Ga", 0.1696, 0.3357, 0.5905], ["Ga", 0.3358, 0.675, 0.5861], ["Ga", 0.3339, 0.1713, 0.5894], ["Ga", 0.5008, 0.5057, 0.5909], ["Ga", 0.6651, 0.8357, 0.5895], ["Ga", 0.501, 0.006, 0.5895], ["Ga", 0.6748, 0.3414, 0.5893], ["Ga", 0.8325, 0.6745, 0.588], ["Ga", 0.8338, 0.1645, 0.5938], ["N", 0.1655, 0.6707, 0.5755], ["N", 0.3329, 0.0038, 0.576], ["N", 0.1693, 0.1707, 0.5756], ["N", 0.3352, 0.5042, 0.5756], ["N", 0.5024, 0.8416, 0.575], ["N", 0.5028, 0.3384, 0.5775], ["N", 0.6636, 0.6684, 0.5755], ["N", 0.8321, 0.0009, 0.5761], ["N", 0.6713, 0.172, 0.5769], ["N", 0.8394, 0.5075, 0.5759], ["N", 0.0016, 0.8366, 0.575], ["N", 0.9998, 0.3287, 0.5757], ["Ga", 0.1661, 0.6673, 0.5343], ["Ga", 0.3336, 0.0005, 0.5349], ["Ga", 0.1671, 0.1677, 0.5348], ["Ga", 0.3334, 0.4995, 0.5348], ["Ga", 0.5012, 0.8351, 0.5344], ["Ga", 0.5004, 0.3344, 0.5354], ["Ga", 0.6656, 0.6667, 0.5347], ["Ga", 0.8329, 0.0008, 0.5352], ["Ga", 0.6684, 0.1673, 0.5356], ["Ga", 0.8341, 0.501, 0.5347], ["Ga", 0.0003, 0.8337, 0.5343], ["Ga", 0.9995, 0.3312, 0.5351], ["N", 0.0, 0.5, 0.5213], ["N", 0.1667, 0.8333, 0.5213], ["N", 0.0, 0.0, 0.5213], ["N", 0.1667, 0.3333, 0.5213], ["N", 0.3333, 0.6667, 0.5213], ["N", 0.3333, 0.1667, 0.5213], ["N", 0.5, 0.5, 0.5213], ["N", 0.6667, 0.8333, 0.5213], ["N", 0.5, 0.0, 0.5213], ["N", 0.6667, 0.3333, 0.5213], ["N", 0.8333, 0.6667, 0.5213], ["N", 0.8333, 0.1667, 0.5213], ["Ga", 0.0, 0.5, 0.4802], ["Ga", 0.1667, 0.8333, 0.4802], ["Ga", 0.0, 0.0, 0.4802], ["Ga", 0.1667, 0.3333, 0.4802], ["Ga", 0.3333, 0.6667, 0.4802], ["Ga", 0.3333, 0.1667, 0.4802], ["Ga", 0.5, 0.5, 0.4802], ["Ga", 0.6667, 0.8333, 0.4802], ["Ga", 0.5, 0.0, 0.4802], ["Ga", 0.6667, 0.3333, 0.4802], ["Ga", 0.8333, 0.6667, 0.4802], ["Ga", 0.8333, 0.1667, 0.4802], ["N", 0.1667, 0.6667, 0.4667], ["N", 0.3333, 1.0, 0.4667], ["N", 0.1667, 0.1667, 0.4667], ["N", 0.3333, 0.5, 0.4667], ["N", 0.5, 0.8333, 0.4667], ["N", 0.5, 0.3333, 0.4667], ["N", 0.6667, 0.6667, 0.4667], ["N", 0.8333, 1.0, 0.4667], ["N", 0.6667, 0.1667, 0.4667], ["N", 0.8333, 0.5, 0.4667], ["N", 0.0, 0.8333, 0.4667], ["N", 1.0, 0.3333, 0.4667], ["Ga", 0.1667, 0.6667, 0.4256], ["Ga", 0.3333, 1.0, 0.4256], ["Ga", 0.1667, 0.1667, 0.4256], ["Ga", 0.3333, 0.5, 0.4256], ["Ga", 0.5, 0.8333, 0.4256], ["Ga", 0.5, 0.3333, 0.4256], ["Ga", 0.6667, 0.6667, 0.4256], ["Ga", 0.8333, 1.0, 0.4256], ["Ga", 0.6667, 0.1667, 0.4256], ["Ga", 0.8333, 0.5, 0.4256], ["Ga", 0.0, 0.8333, 0.4256], ["Ga", 1.0, 0.3333, 0.4256], ["N", 0.0, 0.5, 0.4122], ["N", 0.1667, 0.8333, 0.4122], ["N", 0.0, 0.0, 0.4122], ["N", 0.1667, 0.3333, 0.4122], ["N", 0.3333, 0.6667, 0.4122], ["N", 0.3333, 0.1667, 0.4122], ["N", 0.5, 0.5, 0.4122], ["N", 0.6667, 0.8333, 0.4122], ["N", 0.5, 0.0, 0.4122], ["N", 0.6667, 0.3333, 0.4122], ["N", 0.8333, 0.6667, 0.4122], ["N", 0.8333, 0.1667, 0.4122], ["Ga", 0.0, 0.5, 0.3711], ["Ga", 0.1667, 0.8333, 0.3711], ["Ga", 0.0, 0.0, 0.3711], ["Ga", 0.1667, 0.3333, 0.3711], ["Ga", 0.3333, 0.6667, 0.3711], ["Ga", 0.3333, 0.1667, 0.3711], ["Ga", 0.5, 0.5, 0.3711], ["Ga", 0.6667, 0.8333, 0.3711], ["Ga", 0.5, 0.0, 0.3711], ["Ga", 0.6667, 0.3333, 0.3711], ["Ga", 0.8333, 0.6667, 0.3711], ["Ga", 0.8333, 0.1667, 0.3711], ["N", 0.1667, 0.6667, 0.3576], ["N", 0.3333, 1.0, 0.3576], ["N", 0.1667, 0.1667, 0.3576], ["N", 0.3333, 0.5, 0.3576], ["N", 0.5, 0.8333, 0.3576], ["N", 0.5, 0.3333, 0.3576], ["N", 0.6667, 0.6667, 0.3576], ["N", 0.8333, 1.0, 0.3576], ["N", 0.6667, 0.1667, 0.3576], ["N", 0.8333, 0.5, 0.3576], ["N", 0.0, 0.8333, 0.3576], ["N", 1.0, 0.3333, 0.3576], ["H", 0.3333, 1.0, 0.3362], ["H", 0.1667, 0.1667, 0.3362], ["H", 0.3333, 0.5, 0.3362], ["H", 0.5, 0.8333, 0.3362], ["H", 0.6667, 0.6667, 0.3362], ["H", 0.6667, 0.1667, 0.3362], ["H", 0.8333, 0.5, 0.3362], ["H", 0.0, 0.8333, 0.3362], ["H", 1.0, 0.3333, 0.3362], ["Ga", 0.0018, 0.5001, 0.9965], ["Ga", 0.1725, 0.8316, 0.9996], ["Ga", 0.003, 0.9986, 0.0004], ["Ga", 0.1719, 0.3353, 0.9986], ["Ga", 0.3393, 0.6682, 0.9992], ["Ga", 0.3323, 0.1599, 0.9987], ["Ga", 0.5033, 0.5006, 0.0008], ["Ga", 0.6691, 0.8324, 0.0001], ["Ga", 0.5062, 0.0057, 0.0047], ["Ga", 0.673, 0.3362, 0.9992], ["Ga", 0.8355, 0.6659, 0.0027], ["Ga", 0.8368, 0.1688, 0.0005], ["N", 0.1704, 0.6646, 0.012], ["N", 0.3337, 0.9993, 0.0146], ["N", 0.1692, 0.1665, 0.0129], ["N", 0.3358, 0.5014, 0.0134], ["N", 0.5041, 0.8345, 0.0139], ["N", 0.5006, 0.3294, 0.0115], ["N", 0.6679, 0.6666, 0.0146], ["N", 0.8362, 0.9995, 0.0128], ["N", 0.6749, 0.1738, 0.0151], ["N", 0.8368, 0.4987, 0.014], ["N", 0.0061, 0.8338, 0.0136], ["N", 0.0052, 0.336, 0.0123], ["Ga", 0.1667, 0.6658, 0.0536], ["Ga", 0.3322, 1.0, 0.055], ["Ga", 0.1673, 0.1671, 0.0541], ["Ga", 0.3331, 0.5001, 0.0543], ["Ga", 0.5003, 0.8323, 0.0548], ["Ga", 0.5003, 0.3323, 0.0538], ["Ga", 0.6666, 0.6666, 0.0551], ["Ga", 0.8336, 1.0, 0.0543], ["Ga", 0.6689, 0.169, 0.0553], ["Ga", 0.8341, 0.4989, 0.0545], ["Ga", 0.0015, 0.8339, 0.0546], ["Ga", 0.0012, 0.3347, 0.0536], ["N", 0.0, 0.5, 0.068], ["N", 0.1667, 0.8333, 0.068], ["N", 0.0, 0.0, 0.068], ["N", 0.1667, 0.3333, 0.068], ["N", 0.3333, 0.6667, 0.068], ["N", 0.3333, 0.1667, 0.068], ["N", 0.5, 0.5, 0.068], ["N", 0.6667, 0.8333, 0.068], ["N", 0.5, 0.0, 0.068], ["N", 0.6667, 0.3333, 0.068], ["N", 0.8333, 0.6667, 0.068], ["N", 0.8333, 0.1667, 0.068], ["Ga", 0.0, 0.5, 0.1091], ["Ga", 0.1667, 0.8333, 0.1091], ["Ga", 0.0, 0.0, 0.1091], ["Ga", 0.1667, 0.3333, 0.1091], ["Ga", 0.3333, 0.6667, 0.1091], ["Ga", 0.3333, 0.1667, 0.1091], ["Ga", 0.5, 0.5, 0.1091], ["Ga", 0.6667, 0.8333, 0.1091], ["Ga", 0.5, 0.0, 0.1091], ["Ga", 0.6667, 0.3333, 0.1091], ["Ga", 0.8333, 0.6667, 0.1091], ["Ga", 0.8333, 0.1667, 0.1091], ["N", 0.1667, 0.6667, 0.1225], ["N", 0.3333, 1.0, 0.1225], ["N", 0.1667, 0.1667, 0.1225], ["N", 0.3333, 0.5, 0.1225], ["N", 0.5, 0.8333, 0.1225], ["N", 0.5, 0.3333, 0.1225], ["N", 0.6667, 0.6667, 0.1225], ["N", 0.8333, 1.0, 0.1225], ["N", 0.6667, 0.1667, 0.1225], ["N", 0.8333, 0.5, 0.1225], ["N", 0.0, 0.8333, 0.1225], ["N", 1.0, 0.3333, 0.1225], ["Ga", 0.1667, 0.6667, 0.1636], ["Ga", 0.3333, 1.0, 0.1636], ["Ga", 0.1667, 0.1667, 0.1636], ["Ga", 0.3333, 0.5, 0.1636], ["Ga", 0.5, 0.8333, 0.1636], ["Ga", 0.5, 0.3333, 0.1636], ["Ga", 0.6667, 0.6667, 0.1636], ["Ga", 0.8333, 1.0, 0.1636], ["Ga", 0.6667, 0.1667, 0.1636], ["Ga", 0.8333, 0.5, 0.1636], ["Ga", 0.0, 0.8333, 0.1636], ["Ga", 1.0, 0.3333, 0.1636], ["N", 0.0, 0.5, 0.1771], ["N", 0.1667, 0.8333, 0.1771], ["N", 0.0, 0.0, 0.1771], ["N", 0.1667, 0.3333, 0.1771], ["N", 0.3333, 0.6667, 0.1771], ["N", 0.3333, 0.1667, 0.1771], ["N", 0.5, 0.5, 0.1771], ["N", 0.6667, 0.8333, 0.1771], ["N", 0.5, 0.0, 0.1771], ["N", 0.6667, 0.3333, 0.1771], ["N", 0.8333, 0.6667, 0.1771], ["N", 0.8333, 0.1667, 0.1771], ["Ga", 0.0, 0.5, 0.2182], ["Ga", 0.1667, 0.8333, 0.2182], ["Ga", 0.0, 0.0, 0.2182], ["Ga", 0.1667, 0.3333, 0.2182], ["Ga", 0.3333, 0.6667, 0.2182], ["Ga", 0.3333, 0.1667, 0.2182], ["Ga", 0.5, 0.5, 0.2182], ["Ga", 0.6667, 0.8333, 0.2182], ["Ga", 0.5, 0.0, 0.2182], ["Ga", 0.6667, 0.3333, 0.2182], ["Ga", 0.8333, 0.6667, 0.2182], ["Ga", 0.8333, 0.1667, 0.2182], ["N", 0.1667, 0.6667, 0.2316], ["N", 0.3333, 1.0, 0.2316], ["N", 0.1667, 0.1667, 0.2316], ["N", 0.3333, 0.5, 0.2316], ["N", 0.5, 0.8333, 0.2316], ["N", 0.5, 0.3333, 0.2316], ["N", 0.6667, 0.6667, 0.2316], ["N", 0.8333, 1.0, 0.2316], ["N", 0.6667, 0.1667, 0.2316], ["N", 0.8333, 0.5, 0.2316], ["N", 0.0, 0.8333, 0.2316], ["N", 1.0, 0.3333, 0.2316], ["H", 0.3333, 1.0, 0.2531], ["H", 0.1667, 0.1667, 0.2531], ["H", 0.3333, 0.5, 0.2531], ["H", 0.5, 0.8333, 0.2531], ["H", 0.6667, 0.6667, 0.2531], ["H", 0.6667, 0.1667, 0.2531], ["H", 0.8333, 0.5, 0.2531], ["H", 0.0, 0.8333, 0.2531], ["H", 1.0, 0.3333, 0.2531], ["Er", 0.946, 0.0602, 0.6626], ["O", 0.5022, 0.3289, 0.9019], ["Al", 0.5096, 0.6585, 0.9465], ["O", 0.3887, 0.9456, 0.8153], ["Al", 0.169, 0.0051, 0.6415], ["N", 0.1318, 0.7315, 0.7922], ["O", 0.8576, 0.1238, 0.7405], ["Al", 0.5099, 0.76, 0.7659], ["O", 0.9289, 0.7967, 0.8641], ["O", 0.0599, 0.0432, 0.7366], ["O", 0.1874, 0.5122, 0.7285], ["O", 0.6084, 0.4173, 0.7397], ["Er", 0.0003, 0.1956, 0.9339], ["Er", 0.2917, 0.821, 0.8536], ["Er", 0.1185, 0.2666, 0.7393], ["Er", 0.932, 0.6282, 0.8252], ["Al", 0.8416, 0.52, 0.9464], ["O", 0.2891, 0.0304, 0.8619], ["Al", 0.4582, 0.3054, 0.7179], ["O", 0.9855, 0.5103, 0.9587], ["O", 0.8899, 0.4272, 0.8425], ["O", 0.8816, 0.7751, 0.803], ["Er", 0.3254, 0.4977, 0.8189], ["O", 0.3344, 0.6807, 0.6249], ["O", 0.6631, 0.805, 0.961], ["Er", 0.6776, 0.6907, 0.6572], ["O", 0.3252, 0.162, 0.6298], ["Er", 0.3527, 0.1307, 0.8199], ["O", 0.5239, 0.0417, 0.9673], ["N", 0.1546, 0.0594, 0.6774], ["O", 0.8286, 0.6544, 0.9647], ["Er", 0.2809, 0.2984, 0.6672], ["Al", 0.5803, 0.4439, 0.8159], ["Er", 0.7951, 0.8977, 0.729], ["Er", 0.6403, 0.5325, 0.8878], ["O", 0.4832, 0.5206, 0.6308], ["N", 0.0265, 0.2969, 0.6843], ["O", 0.6003, 0.2923, 0.812], ["Al", 0.1742, 0.0178, 0.7135], ["O", 0.4926, 0.5063, 0.9622], ["Al", 0.6722, 0.1684, 0.9483], ["N", 0.8359, 0.5994, 0.9116], ["O", 0.3888, 0.8247, 0.8933], ["Al", 0.0089, 0.3299, 0.6423], ["O", 0.4042, 0.3531, 0.828], ["O", 0.6541, 0.1695, 0.8571], ["N", 0.3184, 0.5455, 0.6779], ["O", 0.3549, 0.6676, 0.7891], ["O", 0.9208, 0.0405, 0.8482], ["O", 0.8151, 0.192, 0.8089], ["Er", 0.6887, 0.0641, 0.7752], ["Er", 0.9486, 0.6579, 0.7135], ["O", 0.0809, 0.6719, 0.8687], ["Er", 0.6228, 0.9683, 0.6567], ["O", 0.8825, 0.9924, 0.9077], ["O", 0.1748, 0.1937, 0.9093], ["N", 0.5323, 0.6439, 0.9086], ["Al", 0.4732, 0.7262, 0.8821], ["Al", 0.3674, 0.5553, 0.7156], ["N", 0.6043, 0.0797, 0.915], ["O", 0.9433, 0.2758, 0.8969], ["N", 0.8512, 0.1612, 0.6337], ["O", 0.1301, 0.3545, 0.8394], ["Al", 0.7382, 0.3883, 0.7569], ["Al", 0.1533, 0.9743, 0.9465], ["Er", 0.063, 0.8858, 0.7724], ["O", 0.8487, 0.4761, 0.786], ["Er", 0.822, 0.2508, 0.7101], ["Al", 0.7407, 0.7189, 0.7788], ["O", 0.7964, 0.6163, 0.6825], ["Er", 0.071, 0.0315, 0.8793], ["N", 0.3523, 0.3836, 0.7289], ["Al", 0.9858, 0.7247, 0.8915], ["Al", 0.5165, 0.509, 0.751], ["O", 0.3555, 0.1245, 0.7243], ["Al", 0.7427, 0.2786, 0.8283], ["Er", 0.7768, 0.8249, 0.8383], ["O", 0.8502, 0.745, 0.7482], ["O", 0.6528, 0.831, 0.6278], ["Er", 0.254, 0.7557, 0.658], ["N", 0.4647, 0.9012, 0.76], ["N", 0.0602, 0.6006, 0.6808], ["O", 0.8225, 0.6845, 0.6264], ["O", 0.1514, 0.0757, 0.8003], ["N", 0.6992, 0.8627, 0.7791], ["O", 0.0796, 0.8847, 0.9131], ["O", 0.4243, 0.8813, 0.6841], ["Er", 0.4995, 0.1481, 0.8864], ["O", 0.4978, 0.0196, 0.6281], ["O", 0.3357, 0.6288, 0.8558], ["Er", 0.0688, 0.5244, 0.7694], ["O", 0.4817, 0.326, 0.6816], ["O", 0.2036, 0.8577, 0.9605], ["O", 0.8936, 0.4534, 0.734], ["O", 0.0229, 0.0004, 0.626], ["O", 0.6336, 0.1495, 0.686], ["O", 0.3039, 0.1343, 0.9586], ["Er", 0.5327, 0.2086, 0.6515], ["Er", 0.0555, 0.4468, 0.8697], ["N", 0.5764, 0.5538, 0.7873], ["O", 0.1405, 0.8548, 0.7274], ["Er", 0.8273, 0.808, 0.9346], ["O", 0.3791, 0.6944, 0.9599], ["O", 0.6946, 0.5641, 0.8417], ["N", 0.529, 0.6703, 0.735], ["O", 0.6613, 0.2086, 0.7466], ["O", 0.0077, 0.4776, 0.6264], ["O", 0.6977, 0.3412, 0.9586], ["Er", 0.8801, 0.5508, 0.6476], ["Al", 0.1323, 0.4904, 0.6917], ["O", 0.1678, 0.8525, 0.6293], ["Er", 0.0146, 0.1829, 0.8126], ["Er", 0.7545, 0.0688, 0.883], ["Er", 0.3974, 0.8787, 0.9383], ["O", 0.822, 0.1658, 0.9616], ["O", 0.6934, 0.3684, 0.6283], ["Er", 0.4622, 0.0051, 0.7209], ["Er", 0.3542, 0.324, 0.935], ["Al", 0.3279, 0.8203, 0.7878], ["O", 0.0068, 0.9822, 0.9606], ["Al", 0.3332, 0.5357, 0.6392], ["N", 0.7574, 0.9009, 0.6837], ["N", 0.1834, 0.3576, 0.6303], ["O", 0.6231, 0.8459, 0.8627], ["O", 0.1807, 0.3276, 0.9602], ["O", 0.1205, 0.3571, 0.7802]]}, "structure_after_r2scan": {"lattice_angstrom": [[9.567, 5.524, 0.0], [-9.567, 5.524, 0.0], [0.0, 0.0, 47.613]], "sites_fractional": [["Ga", 0.0002, 0.494, 0.5881], ["Ga", 0.163, 0.8339, 0.5896], ["Ga", 0.9956, 0.9995, 0.5879], ["Ga", 0.1647, 0.3317, 0.5909], ["Ga", 0.3326, 0.6715, 0.5873], ["Ga", 0.3285, 0.1665, 0.5899], ["Ga", 0.4967, 0.5032, 0.5914], ["Ga", 0.6625, 0.8335, 0.5896], ["Ga", 0.4982, 0.003, 0.5895], ["Ga", 0.6687, 0.336, 0.5899], ["Ga", 0.8302, 0.671, 0.5884], ["Ga", 0.8288, 0.1608, 0.5938], ["N", 0.1629, 0.6679, 0.576], ["N", 0.3296, 0.0007, 0.5763], ["N", 0.1655, 0.1675, 0.5758], ["N", 0.3316, 0.5014, 0.5761], ["N", 0.4985, 0.8375, 0.5754], ["N", 0.4979, 0.3351, 0.578], ["N", 0.661, 0.6654, 0.5759], ["N", 0.8291, 0.9985, 0.576], ["N", 0.6674, 0.1689, 0.5768], ["N", 0.8346, 0.5027, 0.5765], ["N", 0.9988, 0.8335, 0.5753], ["N", 0.9966, 0.3267, 0.576], ["Ga", 0.1659, 0.6671, 0.5347], ["Ga", 0.333, 0.0002, 0.5351], ["Ga", 0.1668, 0.1674, 0.5349], ["Ga", 0.333, 0.4994, 0.5351], ["Ga", 0.5006, 0.8345, 0.5346], ["Ga", 0.4997, 0.3339, 0.5357], ["Ga", 0.6653, 0.6665, 0.535], ["Ga", 0.8325, 0.0006, 0.5352], ["Ga", 0.668, 0.1671, 0.5356], ["Ga", 0.8335, 0.5003, 0.535], ["Ga", 0.0001, 0.8334, 0.5345], ["Ga", 0.9992, 0.331, 0.5353], ["N", 0.0, 0.5, 0.5213], ["N", 0.1667, 0.8333, 0.5213], ["N", 0.0, 0.0, 0.5213], ["N", 0.1667, 0.3333, 0.5213], ["N", 0.3333, 0.6667, 0.5213], ["N", 0.3333, 0.1667, 0.5213], ["N", 0.5, 0.5, 0.5213], ["N", 0.6667, 0.8333, 0.5213], ["N", 0.5, 0.0, 0.5213], ["N", 0.6667, 0.3333, 0.5213], ["N", 0.8333, 0.6667, 0.5213], ["N", 0.8333, 0.1667, 0.5213], ["Ga", 0.0, 0.5, 0.4802], ["Ga", 0.1667, 0.8333, 0.4802], ["Ga", 0.0, 0.0, 0.4802], ["Ga", 0.1667, 0.3333, 0.4802], ["Ga", 0.3333, 0.6667, 0.4802], ["Ga", 0.3333, 0.1667, 0.4802], ["Ga", 0.5, 0.5, 0.4802], ["Ga", 0.6667, 0.8333, 0.4802], ["Ga", 0.5, 0.0, 0.4802], ["Ga", 0.6667, 0.3333, 0.4802], ["Ga", 0.8333, 0.6667, 0.4802], ["Ga", 0.8333, 0.1667, 0.4802], ["N", 0.1667, 0.6667, 0.4667], ["N", 0.3333, 1.0, 0.4667], ["N", 0.1667, 0.1667, 0.4667], ["N", 0.3333, 0.5, 0.4667], ["N", 0.5, 0.8333, 0.4667], ["N", 0.5, 0.3333, 0.4667], ["N", 0.6667, 0.6667, 0.4667], ["N", 0.8333, 1.0, 0.4667], ["N", 0.6667, 0.1667, 0.4667], ["N", 0.8333, 0.5, 0.4667], ["N", 0.0, 0.8333, 0.4667], ["N", 1.0, 0.3333, 0.4667], ["Ga", 0.1667, 0.6667, 0.4256], ["Ga", 0.3333, 1.0, 0.4256], ["Ga", 0.1667, 0.1667, 0.4256], ["Ga", 0.3333, 0.5, 0.4256], ["Ga", 0.5, 0.8333, 0.4256], ["Ga", 0.5, 0.3333, 0.4256], ["Ga", 0.6667, 0.6667, 0.4256], ["Ga", 0.8333, 1.0, 0.4256], ["Ga", 0.6667, 0.1667, 0.4256], ["Ga", 0.8333, 0.5, 0.4256], ["Ga", 0.0, 0.8333, 0.4256], ["Ga", 1.0, 0.3333, 0.4256], ["N", 0.0, 0.5, 0.4122], ["N", 0.1667, 0.8333, 0.4122], ["N", 0.0, 0.0, 0.4122], ["N", 0.1667, 0.3333, 0.4122], ["N", 0.3333, 0.6667, 0.4122], ["N", 0.3333, 0.1667, 0.4122], ["N", 0.5, 0.5, 0.4122], ["N", 0.6667, 0.8333, 0.4122], ["N", 0.5, 0.0, 0.4122], ["N", 0.6667, 0.3333, 0.4122], ["N", 0.8333, 0.6667, 0.4122], ["N", 0.8333, 0.1667, 0.4122], ["Ga", 0.0, 0.5, 0.3711], ["Ga", 0.1667, 0.8333, 0.3711], ["Ga", 0.0, 0.0, 0.3711], ["Ga", 0.1667, 0.3333, 0.3711], ["Ga", 0.3333, 0.6667, 0.3711], ["Ga", 0.3333, 0.1667, 0.3711], ["Ga", 0.5, 0.5, 0.3711], ["Ga", 0.6667, 0.8333, 0.3711], ["Ga", 0.5, 0.0, 0.3711], ["Ga", 0.6667, 0.3333, 0.3711], ["Ga", 0.8333, 0.6667, 0.3711], ["Ga", 0.8333, 0.1667, 0.3711], ["N", 0.1667, 0.6667, 0.3576], ["N", 0.3333, 1.0, 0.3576], ["N", 0.1667, 0.1667, 0.3576], ["N", 0.3333, 0.5, 0.3576], ["N", 0.5, 0.8333, 0.3576], ["N", 0.5, 0.3333, 0.3576], ["N", 0.6667, 0.6667, 0.3576], ["N", 0.8333, 1.0, 0.3576], ["N", 0.6667, 0.1667, 0.3576], ["N", 0.8333, 0.5, 0.3576], ["N", 0.0, 0.8333, 0.3576], ["N", 1.0, 0.3333, 0.3576], ["H", 0.3333, 1.0, 0.3362], ["H", 0.1667, 0.1667, 0.3362], ["H", 0.3333, 0.5, 0.3362], ["H", 0.5, 0.8333, 0.3362], ["H", 0.6667, 0.6667, 0.3362], ["H", 0.6667, 0.1667, 0.3362], ["H", 0.8333, 0.5, 0.3362], ["H", 0.0, 0.8333, 0.3362], ["H", 1.0, 0.3333, 0.3362], ["Ga", 0.0004, 0.5003, 0.9964], ["Ga", 0.1717, 0.8354, 0.9975], ["Ga", 0.0019, 0.9972, 0.0001], ["Ga", 0.1693, 0.3331, 0.9973], ["Ga", 0.338, 0.6677, 0.999], ["Ga", 0.3329, 0.161, 0.9992], ["Ga", 0.5015, 0.4986, 0.0009], ["Ga", 0.6674, 0.8296, 0.9993], ["Ga", 0.5041, 0.0027, 0.0045], ["Ga", 0.6714, 0.3337, 0.9995], ["Ga", 0.8337, 0.6632, 0.0027], ["Ga", 0.8354, 0.1672, 0.0], ["N", 0.1698, 0.6675, 0.011], ["N", 0.3329, 0.9984, 0.0144], ["N", 0.1677, 0.1661, 0.0128], ["N", 0.3329, 0.4993, 0.0129], ["N", 0.5036, 0.8323, 0.0139], ["N", 0.5011, 0.3297, 0.0122], ["N", 0.6665, 0.6651, 0.0145], ["N", 0.8344, 0.9978, 0.0124], ["N", 0.6734, 0.1712, 0.0148], ["N", 0.8355, 0.4968, 0.0141], ["N", 0.0047, 0.8325, 0.0131], ["N", 0.004, 0.3351, 0.0118], ["Ga", 0.1667, 0.6668, 0.0532], ["Ga", 0.3319, 0.9996, 0.0548], ["Ga", 0.1669, 0.1673, 0.0539], ["Ga", 0.3323, 0.4996, 0.054], ["Ga", 0.5004, 0.8321, 0.0547], ["Ga", 0.5003, 0.3325, 0.054], ["Ga", 0.6664, 0.6666, 0.0549], ["Ga", 0.8332, 0.9996, 0.0541], ["Ga", 0.6686, 0.1686, 0.0552], ["Ga", 0.834, 0.4988, 0.0545], ["Ga", 0.0016, 0.8337, 0.0543], ["Ga", 0.0012, 0.3345, 0.0533], ["N", 0.0, 0.5, 0.068], ["N", 0.1667, 0.8333, 0.068], ["N", 0.0, 0.0, 0.068], ["N", 0.1667, 0.3333, 0.068], ["N", 0.3333, 0.6667, 0.068], ["N", 0.3333, 0.1667, 0.068], ["N", 0.5, 0.5, 0.068], ["N", 0.6667, 0.8333, 0.068], ["N", 0.5, 0.0, 0.068], ["N", 0.6667, 0.3333, 0.068], ["N", 0.8333, 0.6667, 0.068], ["N", 0.8333, 0.1667, 0.068], ["Ga", 0.0, 0.5, 0.1091], ["Ga", 0.1667, 0.8333, 0.1091], ["Ga", 0.0, 0.0, 0.1091], ["Ga", 0.1667, 0.3333, 0.1091], ["Ga", 0.3333, 0.6667, 0.1091], ["Ga", 0.3333, 0.1667, 0.1091], ["Ga", 0.5, 0.5, 0.1091], ["Ga", 0.6667, 0.8333, 0.1091], ["Ga", 0.5, 0.0, 0.1091], ["Ga", 0.6667, 0.3333, 0.1091], ["Ga", 0.8333, 0.6667, 0.1091], ["Ga", 0.8333, 0.1667, 0.1091], ["N", 0.1667, 0.6667, 0.1225], ["N", 0.3333, 1.0, 0.1225], ["N", 0.1667, 0.1667, 0.1225], ["N", 0.3333, 0.5, 0.1225], ["N", 0.5, 0.8333, 0.1225], ["N", 0.5, 0.3333, 0.1225], ["N", 0.6667, 0.6667, 0.1225], ["N", 0.8333, 1.0, 0.1225], ["N", 0.6667, 0.1667, 0.1225], ["N", 0.8333, 0.5, 0.1225], ["N", 0.0, 0.8333, 0.1225], ["N", 1.0, 0.3333, 0.1225], ["Ga", 0.1667, 0.6667, 0.1636], ["Ga", 0.3333, 1.0, 0.1636], ["Ga", 0.1667, 0.1667, 0.1636], ["Ga", 0.3333, 0.5, 0.1636], ["Ga", 0.5, 0.8333, 0.1636], ["Ga", 0.5, 0.3333, 0.1636], ["Ga", 0.6667, 0.6667, 0.1636], ["Ga", 0.8333, 1.0, 0.1636], ["Ga", 0.6667, 0.1667, 0.1636], ["Ga", 0.8333, 0.5, 0.1636], ["Ga", 0.0, 0.8333, 0.1636], ["Ga", 1.0, 0.3333, 0.1636], ["N", 0.0, 0.5, 0.1771], ["N", 0.1667, 0.8333, 0.1771], ["N", 0.0, 0.0, 0.1771], ["N", 0.1667, 0.3333, 0.1771], ["N", 0.3333, 0.6667, 0.1771], ["N", 0.3333, 0.1667, 0.1771], ["N", 0.5, 0.5, 0.1771], ["N", 0.6667, 0.8333, 0.1771], ["N", 0.5, 0.0, 0.1771], ["N", 0.6667, 0.3333, 0.1771], ["N", 0.8333, 0.6667, 0.1771], ["N", 0.8333, 0.1667, 0.1771], ["Ga", 0.0, 0.5, 0.2182], ["Ga", 0.1667, 0.8333, 0.2182], ["Ga", 0.0, 0.0, 0.2182], ["Ga", 0.1667, 0.3333, 0.2182], ["Ga", 0.3333, 0.6667, 0.2182], ["Ga", 0.3333, 0.1667, 0.2182], ["Ga", 0.5, 0.5, 0.2182], ["Ga", 0.6667, 0.8333, 0.2182], ["Ga", 0.5, 0.0, 0.2182], ["Ga", 0.6667, 0.3333, 0.2182], ["Ga", 0.8333, 0.6667, 0.2182], ["Ga", 0.8333, 0.1667, 0.2182], ["N", 0.1667, 0.6667, 0.2316], ["N", 0.3333, 1.0, 0.2316], ["N", 0.1667, 0.1667, 0.2316], ["N", 0.3333, 0.5, 0.2316], ["N", 0.5, 0.8333, 0.2316], ["N", 0.5, 0.3333, 0.2316], ["N", 0.6667, 0.6667, 0.2316], ["N", 0.8333, 1.0, 0.2316], ["N", 0.6667, 0.1667, 0.2316], ["N", 0.8333, 0.5, 0.2316], ["N", 0.0, 0.8333, 0.2316], ["N", 1.0, 0.3333, 0.2316], ["H", 0.3333, 1.0, 0.2531], ["H", 0.1667, 0.1667, 0.2531], ["H", 0.3333, 0.5, 0.2531], ["H", 0.5, 0.8333, 0.2531], ["H", 0.6667, 0.6667, 0.2531], ["H", 0.6667, 0.1667, 0.2531], ["H", 0.8333, 0.5, 0.2531], ["H", 0.0, 0.8333, 0.2531], ["H", 1.0, 0.3333, 0.2531], ["Er", 0.9239, 0.0467, 0.6618], ["O", 0.488, 0.3155, 0.9012], ["Al", 0.5025, 0.6509, 0.9461], ["O", 0.346, 0.9166, 0.8156], ["Al", 0.1539, 0.9948, 0.6423], ["N", 0.0973, 0.7002, 0.7896], ["O", 0.8217, 0.0937, 0.7382], ["Al", 0.4839, 0.7404, 0.7657], ["O", 0.914, 0.7821, 0.8639], ["O", 0.0293, 0.0197, 0.7366], ["O", 0.16, 0.4902, 0.7291], ["O", 0.576, 0.3883, 0.7404], ["Er", 0.9875, 0.1736, 0.934], ["Er", 0.2717, 0.8059, 0.8554], ["Er", 0.084, 0.2401, 0.7363], ["Er", 0.9061, 0.6, 0.8225], ["Al", 0.8316, 0.5096, 0.9463], ["O", 0.2751, 0.0146, 0.8631], ["Al", 0.4265, 0.2769, 0.7186], ["O", 0.9802, 0.5093, 0.9587], ["O", 0.8679, 0.4042, 0.8418], ["O", 0.8558, 0.751, 0.8027], ["Er", 0.3191, 0.4923, 0.8209], ["O", 0.3266, 0.6733, 0.6265], ["O", 0.6606, 0.7947, 0.9603], ["Er", 0.6723, 0.6846, 0.656], ["O", 0.3123, 0.1507, 0.6305], ["Er", 0.3253, 0.1075, 0.8208], ["O", 0.5217, 0.0291, 0.967], ["N", 0.1317, 0.0469, 0.6779], ["O", 0.8198, 0.6437, 0.9648], ["Er", 0.2598, 0.2823, 0.6686], ["Al", 0.5555, 0.4196, 0.817], ["Er", 0.7734, 0.8762, 0.7287], ["Er", 0.6229, 0.5189, 0.8877], ["O", 0.4779, 0.52, 0.6314], ["N", 0.0058, 0.2763, 0.6853], ["O", 0.5711, 0.2644, 0.8145], ["Al", 0.1453, 0.995, 0.7136], ["O", 0.4829, 0.4973, 0.9623], ["Al", 0.6662, 0.1597, 0.948], ["N", 0.816, 0.579, 0.9112], ["O", 0.3803, 0.8175, 0.8934], ["Al", 0.9987, 0.3213, 0.6424], ["O", 0.3789, 0.3322, 0.8291], ["O", 0.6427, 0.1467, 0.8574], ["N", 0.2932, 0.5262, 0.6788], ["O", 0.3328, 0.6466, 0.79], ["O", 0.9096, 0.0265, 0.8482], ["O", 0.7907, 0.1642, 0.8082], ["Er", 0.6678, 0.0402, 0.774], ["Er", 0.9201, 0.6335, 0.714], ["O", 0.0621, 0.6506, 0.8681], ["Er", 0.597, 0.9464, 0.6576], ["O", 0.8719, 0.9775, 0.9076], ["O", 0.1655, 0.1328, 0.9162], ["N", 0.5072, 0.619, 0.9084], ["Al", 0.46, 0.7139, 0.8825], ["Al", 0.3399, 0.5316, 0.7164], ["N", 0.5985, 0.0732, 0.9145], ["O", 0.9465, 0.2561, 0.8953], ["N", 0.8413, 0.1555, 0.6336], ["O", 0.1134, 0.3507, 0.8356], ["Al", 0.7083, 0.3612, 0.7563], ["Al", 0.1541, 0.996, 0.9424], ["Er", 0.0343, 0.8613, 0.7719], ["O", 0.8159, 0.444, 0.7861], ["Er", 0.7965, 0.2286, 0.7097], ["Al", 0.713, 0.6959, 0.7787], ["O", 0.7755, 0.5986, 0.6822], ["Er", 0.0503, 0.0047, 0.8799], ["N", 0.3212, 0.3568, 0.7287], ["Al", 0.966, 0.7029, 0.8909], ["Al", 0.487, 0.4831, 0.7516], ["O", 0.3271, 0.0951, 0.7251], ["Al", 0.7209, 0.2529, 0.8277], ["Er", 0.7681, 0.8121, 0.8387], ["O", 0.8243, 0.7219, 0.7482], ["O", 0.6502, 0.829, 0.6278], ["Er", 0.2273, 0.7318, 0.6585], ["N", 0.4377, 0.8808, 0.7601], ["N", 0.0336, 0.5788, 0.6818], ["O", 0.8177, 0.6733, 0.6269], ["O", 0.1268, 0.0507, 0.8007], ["N", 0.675, 0.8417, 0.778], ["O", 0.054, 0.8599, 0.9127], ["O", 0.3985, 0.8646, 0.6835], ["Er", 0.4921, 0.1368, 0.8857], ["O", 0.4949, 0.0154, 0.628], ["O", 0.3234, 0.6194, 0.8561], ["Er", 0.0348, 0.4917, 0.768], ["O", 0.4535, 0.297, 0.6824], ["O", 0.2039, 0.8734, 0.9583], ["O", 0.8638, 0.4284, 0.7337], ["O", 0.0106, 0.9926, 0.6261], ["O", 0.6121, 0.1276, 0.6856], ["O", 0.3098, 0.1451, 0.9602], ["Er", 0.5145, 0.1922, 0.6519], ["Er", 0.0351, 0.4285, 0.8675], ["N", 0.5513, 0.528, 0.7879], ["O", 0.1029, 0.8295, 0.7268], ["Er", 0.8294, 0.7981, 0.9353], ["O", 0.3773, 0.695, 0.9596], ["O", 0.6746, 0.5434, 0.8421], ["N", 0.5003, 0.6441, 0.7358], ["O", 0.6348, 0.1827, 0.7456], ["O", 0.001, 0.4743, 0.6273], ["O", 0.6925, 0.332, 0.9591], ["Er", 0.8588, 0.5304, 0.6482], ["Al", 0.1078, 0.4708, 0.6926], ["O", 0.1603, 0.8452, 0.6303], ["Er", 0.9971, 0.1672, 0.8117], ["Er", 0.744, 0.052, 0.883], ["Er", 0.3875, 0.8737, 0.9382], ["O", 0.8197, 0.1596, 0.9608], ["O", 0.6759, 0.353, 0.6292], ["Er", 0.4429, 0.988, 0.721], ["Er", 0.3494, 0.3199, 0.9349], ["Al", 0.2957, 0.7935, 0.7875], ["O", 0.9993, 0.9791, 0.9603], ["Al", 0.3226, 0.5252, 0.6405], ["N", 0.739, 0.8855, 0.6835], ["N", 0.1737, 0.3484, 0.6309], ["O", 0.6169, 0.8294, 0.8643], ["O", 0.1699, 0.3182, 0.9584], ["O", 0.0657, 0.3141, 0.7762]]}, "definitions": "The barrier for holes is the channel's valence edge less the insulator's, and that for electrons is the insulator's conduction edge less the channel's. By our own rule, the glass's valence edge passes over one filled level for every 20 anions, which in oxides usually puts it 0.2 to 0.7 eV under the highest, and with nitrogen can put it further. Its conduction edge passes over up to as many empty levels that are spread over fewer than ten atoms.", "run_times": ["r²SCAN and HSE06 on the channel's crystal in our DFT code (4 atoms): 11 s on 16 vCPUs (Intel Xeon).", "melt, quench and vibrations of the glass with PET-MAD, 6 runs (111 atoms): 1,157 to 2,436 s each on 4 vCPUs (AMD EPYC, Intel Xeon).", "r²SCAN relaxation of the glass in our DFT code, 6 runs (111 atoms): 177 to 427 s each on 16 vCPUs (AMD EPYC, Intel Xeon).", "levels of the glass in our DFT code, once with HSE06 and twice with dielectric-dependent PBE0, 6 runs (111 atoms): 336 to 546 s each on 16 vCPUs (Intel Xeon).", "melt and quench of the insulator on the channel with PET-MAD, 10 runs (294 atoms): 498 to 1,694 s each on 16 vCPUs (AMD EPYC, Intel Xeon).", "r²SCAN relaxation of the stack in our DFT code, 10 runs (384 atoms): 398 to 1,455 s each on 16 vCPUs (Intel Xeon)."]}